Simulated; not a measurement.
{"formula": "LiGa(SO4)2", "space_group": "C2/m", "property": "spin–orbit splittings at the band edges", "method": {"name": "r²SCAN with spin–orbit coupling", "program": "dft", "known_error": "In our tests on 11 semiconductors with no atom heavier than tellurium, r²SCAN's split-off energies were typically 5% under the measured ones (in Carrier and Wei, arXiv:cond-mat/0403409), while its gaps are usually too narrow, and its spin splittings have had only one test against measurement (Sakano et al., arXiv:1205.3005)."}, "notes": ["The bands, and so the gap, were made self-consistent with spin–orbit coupling, with no atom moved.", "The crystal has an inversion, which with time reversal keeps every level twofold, so no band's spins are split.", "Coordinates of k are in the reciprocal axes of the conventional cell.", "The remaining notes are on the crystal's structure and ground state.", "The gap in r²SCAN is typically 20 to 30% too narrow, by our tests."], "values": {"r²SCAN_gap_without_the_coupling_eV": 5.2, "r²SCAN_gap_with_the_coupling_eV": 5.2, "valence_top_at": "zone-boundary point k = (1, 0, 0)", "conduction_bottom_at": "Γ", "valence_spin_splitting_meV": 0, "valence_spin_splitting_coefficient_α_eV_Å": 0, "conduction_spin_splitting_meV": 0, "conduction_spin_splitting_coefficient_α_eV_Å": 0}, "structure": {"cell": {"a": 7.796, "b": 5.134, "c": 6.562, "beta": 92.72}, "sites": [["Li", "2a", 0, 0, 0], ["Ga", "2c", 0, 0, 0.5], ["S", "4i", 0.3451, 0, 0.2677], ["O", "4i", 0.2448, 0, 0.0789], ["O", "4i", 0.2411, 0, 0.451], ["O", "8j", 0.0409, 0.2643, 0.7198]], "relaxed_in": "r²SCAN", "starting_structure": "a calculated one, made by putting other elements into a structure from the Materials Project or the Crystallography Open Database and relaxing it with the learned potential PET-OMat"}, "ground_state": {"method": "r²SCAN", "program": "dft", "energy_above_hull_meV_per_atom": 7, "magnetic_order": "none"}, "notes_on_the_results": {"notes": ["Without the coupling, neither edge is a threefold level that lies clear of the other bands, so no split-off energy is given."]}, "run_times": {"this_property": ["r²SCAN+SOC single point with band energies (12 atoms, 75 k-points, with a search for the band edges over many further k-points): 7 s on 16 vCPUs (Intel Xeon)."]}}